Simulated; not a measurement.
{"title": "H* → H(g), at a surface In atom on InP(111)A-2×2", "sort": "desorption of a radical", "process": "epitaxy on InP from the vapour, or its doping, pretreatment or contamination", "equation": "H* → H(g)", "surface": "InP(111)A-2×2: one In vacancy in each 2×2 unit. It is clean but for the reacting site. The site is two bonded surface atoms (In and P), of which the first bears H and the second nothing. The step takes place at the first of those two atoms. In the equation, * marks a group on the surface.", "series": [{"series": "desorption of a radical, as the face changes (reaction: H* → H(g); crystal: InP; cover of the other sites: none; other atom's group: nothing; at a surface In atom)", "what_changes": "the face", "here": "(111)A-2×2"}, {"series": "desorption of a radical, as the crystal changes (reaction: H* → H(g); face: (111)A-2×2; cover of the other sites: none; other atom's group: nothing)", "what_changes": "the crystal", "here": "InP, at a surface In atom"}, {"series": "desorption of a radical, as the reaction changes (crystal: InP; face: (111)A-2×2; cover of the other sites: none; other atom's group: nothing; at a surface In atom)", "what_changes": "the reaction", "here": "H* → H(g)"}], "method": {"slab": "The slab has 8 atomic layers, and was built at the bulk's r²SCAN+rVV10 lattice constants. Its lowest two layers are held, as is the underside's ending of H on three dangling bonds in four. The top's reconstruction and cover were chosen, and weren't tested against others. For this record DFT relaxed all but the 33 held atoms of the slab's 103 (In₄₅P₄₈H₁₀), in a periodic cell of 14.42 by 14.42 Å at 60° (1.80 nm²) that is 27.5 Å high.", "dft": "Plane-wave PAW DFT in our DFT code, with a cutoff of 510 eV (around which the plane waves fade out), a 2×2 mesh of k-points shifted from Γ by 0.5 and 0.5 of a step, Gaussian smearing of 0.02 eV and a dipole correction. Each gas is one molecule in a box, at the same cutoff. Structures were converged on r²SCAN+rVV10's own forces, to 0.03 eV/Å unless a doubt says otherwise, by our optimiser, in which a learned potential only chooses the next point. Each energy is then a single point with a search for lower electronic states, magnetic ones included. The values in HSE06-D3(BJ), rev-vdW-DF2, RPBE and ωB97M-V are such single points on r²SCAN+rVV10's structures, and not those methods' own minima or saddles. RPBE has no dispersion term, so can put a state that dispersion binds, as it does a large adsorbed molecule, far too high.", "search": "Where a state's sites or forms were searched, that was done with the potential PET-MAD (PET-MAD-S 1.6, learned from r²SCAN without spin), with D3(BJ) added. DFT relaxed the lowest few, and its lowest is given, passing over any that were seen to have split or swapped atoms. A lower form may exist.", "warnings": "The optimiser's points go through the program's interface for dynamics, which can warn of a trajectory's energy whenever the search jumps to an unrelated structure. A real change of electronic state at a given structure shows against its single point, and is then listed as a doubt."}, "known_errors": ["Too few measurements were found to check this sort of step. Against the measured barrier to methyl's desorption from GaAs(001), whose face and coverage needn't be ours, r²SCAN+rVV10 was 0.37 eV too low (19% of its size). On the same structures the error was 0.26 eV (13%) in HSE06-D3(BJ), 0.36 eV (18%) in rev-vdW-DF2, 0.74 eV (38%) in RPBE.", "On our structures, mostly of non-metals, VASP's single points repeated 133 of r²SCAN+rVV10's barriers to 0.008 eV on average (1% of their mean size), and 159 reaction energies to 0.012 eV (1%). A finer k-mesh moved such values by under 0.01 eV on average (under 1%), and by 0.17 eV at most.", "Energies are electronic ones, extrapolated to no smearing, with no zero-point, thermal or entropy terms and no spin–orbit coupling. They hold for this slab and coverage, and the slab's size wasn't varied for this case."], "values": [{"quantity": "desorption energy", "definition": "The energy that it takes to break the In–H bond and carry the radical to the gas, with the surface relaxed before and after. No path between the two was calculated.", "eV": {"r²SCAN+rVV10": 1.42, "HSE06-D3(BJ)": 1.17, "rev-vdW-DF2": 1.52, "RPBE": 1.37}, "agreement": "The slab's 3 methods with dispersion agree on the sign, and span 0.35 eV, or 25% of r²SCAN+rVV10's value. RPBE, without dispersion, has the same sign as r²SCAN+rVV10."}], "states": {"about": "All of these are r²SCAN+rVV10's, unless a key names another method. An atom's number is its place in the cell, and a bonded neighbour is any atom within about 1.3 times the sum of the covalent radii, which at a saddle can be a mere contact. Atoms' moments are Hirshfeld's. A slab's gap and edges are those of the whole thin slab at its k-points, surface states and underside included, so they aren't the material's own. Those points omit Γ, so they can overstate even the slab's gap, and serve only to compare states. The dipole is the whole cell's, and is positive where its positive end is on top.", "each": [{"state": "the surface before", "formula": "In₄₅P₄₈H₁₀", "forms_relaxed_by_dft": 2, "bonded_neighbours_Å": {"In4": "H103 1.74, P17 2.58, P13 2.58, P14 2.62", "H103": "In4 1.74"}, "bader_charges_e": {"In4": 0.97, "H103": -0.36}, "moments_muB": {"cell": 1.0, "P13": 0.27, "P17": 0.26}, "gap_eV": {"r²SCAN+rVV10": 0.08, "HSE06-D3(BJ)": 0.31}, "band_edges_from_the_vacuum_eV": {"HSE06-D3(BJ)": {"highest_filled": -4.88, "lowest_empty": -4.57}}, "dipole_e_Å": -0.11, "positions_Å": "In4 9.65 4.17 18.53; P13 10.70 1.96 17.68; P14 7.20 4.16 17.61; P17 10.69 6.37 17.68; H103 9.54 4.16 20.27"}, {"state": "the surface after", "formula": "In₄₅P₄₈H₉", "forms_relaxed_by_dft": 2, "bonded_neighbours_Å": {"In4": "P13 2.50, P17 2.50, P14 2.59"}, "bader_charges_e": {"In4": 0.82}, "gap_eV": {"r²SCAN+rVV10": 1.49, "HSE06-D3(BJ)": 1.88}, "band_edges_from_the_vacuum_eV": {"r²SCAN+rVV10": {"highest_filled": -4.51, "lowest_empty": -3.01}, "HSE06-D3(BJ)": {"highest_filled": -4.69, "lowest_empty": -2.81}}, "dipole_e_Å": 0.15, "positions_Å": "In4 9.79 4.16 17.79; P13 10.66 1.82 17.72; P14 7.21 4.16 17.61; P17 10.66 6.50 17.72"}, {"state": "H in the gas", "formula": "H", "bonded_neighbours_Å": {"H1": "none"}, "bader_charges_e": {"H1": 0.0}, "moments_muB": {"molecule": 1.0, "H1": 1.0}}]}, "run_times": ["relaxations with the learned potential PET-MAD and D3(BJ), 2 runs (102 to 103 atoms): 32 to 43 s each on 8 vCPUs (AMD EPYC).", "r²SCAN+rVV10 relaxation in our DFT code, with the learned potential PET-MAD choosing the steps, 4 runs (102 to 103 atoms): 113 to 4,214 s each on 16 vCPUs (AMD EPYC, Intel Xeon).", "r²SCAN+rVV10 single point in our DFT code, with a search for lower electronic states, 4 runs (102 to 103 atoms): 218 to 584 s each on 16 vCPUs (AMD EPYC, Intel Xeon, Intel Xeon 6975P-C).", "rev-vdW-DF2 single point in our DFT code, with a search for lower electronic states, 2 runs (102 to 103 atoms): 225 to 301 s each on 16 vCPUs (AMD EPYC, Intel Xeon).", "RPBE single point in our DFT code, with a search for lower electronic states, 2 runs (102 to 103 atoms): 191 to 631 s each on 16 vCPUs (AMD EPYC 9755, Intel Xeon).", "HSE06-D3(BJ) single point in our DFT code, with a search for lower electronic states, 2 runs (102 to 103 atoms): 28 to 31 s each on one H100.", "ωB97M-V single point in our DFT code, with a search for lower electronic states (102 atoms): 95 s on one H100.", "r²SCAN+rVV10 relaxation of a molecule in our DFT code, with the learned potential PET-MAD choosing the steps (1 atoms): 35 s on 8 vCPUs (AMD EPYC).", "r²SCAN+rVV10 single point of a molecule in our DFT code, with a search for lower electronic states (1 atoms): 34 s on 8 vCPUs (AMD EPYC).", "rev-vdW-DF2 single point of a molecule in our DFT code, with a search for lower electronic states (1 atoms): 10 s on 8 vCPUs (AMD EPYC).", "RPBE single point of a molecule in our DFT code, with a search for lower electronic states (1 atoms): 7 s on 8 vCPUs (AMD EPYC).", "HSE06-D3(BJ) single point of a molecule in our DFT code, with a search for lower electronic states (1 atoms): 8 s on 8 vCPUs (AMD EPYC).", "ωB97M-V single point of a molecule in our DFT code, with a search for lower electronic states (1 atoms): 18 s on 8 vCPUs (AMD EPYC)."]}